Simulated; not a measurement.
{"formula": "MgNb2Se4", "space_group": "C2/m", "property": "magnetic ground state among collinear orders", "method": {"name": "r²SCAN", "program": "dft", "known_error": "On metals with no moment on V to Ni or in an f shell in our tests, it told rightly whether a magnet has a net moment or is an antiferromagnet in 4 of 7, gave moments to 7 of 18 that have no magnetic order, and made weak magnets' moments several times too large. Its competing phases and elements may have used any of our builds. Put on one zero, their energies agreed within 0.13 meV per atom in nine of ten, but about one magnetic run in fifty ended in another state."}, "notes": ["The moments are spins alone, and a site's is that within a sphere whose radius is about 0.4 of its atom's shortest bond."], "caution": "Some of these results are doubtful; see the notes after them.", "structure": {"cell": {"a": 14.298, "b": 3.545, "c": 6.334, "beta": 114.52}, "sites": [["Mg", "2a", 0, 0, 0], ["Nb", "4i", 0.2546, 0, 0.3172], ["Se", "4i", 0.1082, 0, 0.4588], ["Se", "4i", 0.357, 0, 0.0161]], "relaxed_in": "r²SCAN", "starting_structure": "a calculated one from the Alexandria database"}, "values": {"magnetic_order": "antiferromagnetic", "kind_of_order_is_decided_in_this_method": true, "net_moment_μB_per_formula_unit": 0.0, "site_moments_μB": {"Nb": [0.11, -0.11]}, "list_of_orders": [{"order": "the ground state's order (spins opposed in all of the Nb–Nb pairs at 4.34 Å and none at 6.42 Å)", "energy_meV_per_magnetic_atom": -2.2}, {"order": "spins opposed in all of the Nb–Nb pairs at 4.34 Å and all at 6.42 Å", "energy_meV_per_magnetic_atom": -1.4}, {"order": "parallel spins", "energy_meV_per_magnetic_atom": 0}, {"order": "spins opposed in none of the Nb–Nb pairs at 4.34 Å and all at 6.42 Å", "energy_meV_per_magnetic_atom": 0.3}]}, "ground_state": {"method": "r²SCAN", "program": "dft", "energy_above_hull_meV_per_atom": 34}, "notes_on_the_results": {"notes": ["By their coarse meshes of k-points, the list's energies can be several meV off.", "Spins are parallel out to 3.54 Å, and opposed in all of the Nb–Nb pairs at 4.34 Å and in none at 5.82 Å. Each spin is spread over several atoms or lies between them. The spin density's absolute value adds up to 0.39 μB per formula unit, and the moments within atomic spheres, without their signs, to 0.23. The state that counts as parallel spins has a net moment of 0.25 μB per formula unit, though part of that state's own spin density is opposed, so that its absolute value adds up to 0.33. DFT often gives a metal weak moments that the real one lacks, so this one's may not be real.", "This is the lowest state found from 14 collinear starts. The list's distances and energies, per Nb, are from rougher runs with fewer k-points, on the structure relaxed from parallel spins. With the two compared states relaxed and with the full k-points, this state lies 2.1 meV per Nb below parallel spins. The list leaves out the starts that lost their opposed spins, or that were compared only on other k-points. On the structure relaxed from parallel spins, this order lies 1.9 meV per Nb below them with the full k-points, and 1.8 below them with a finer mesh."]}}